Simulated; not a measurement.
{"formula": "Mg4RhSn2", "space_group": "Cmmm", "property": "Mössbauer parameters", "of": {"nucleus": "119Sn"}, "method": {"name": "r²SCAN", "program": "dft", "known_error": "In our tests its isomer shifts missed 27 measured ones by 0.12 mm/s on average, and its splittings were typically a quarter off, and too large for tin(II)."}, "notes": ["The parameters are for atoms at rest. Velocities are for the γ ray of 23.87 keV. The splitting has the sign of eQVzz, for the excited level's tabulated quadrupole moment Q of −132 mb (Stone, IAEA, INDC(NDS)-0833, 2021).", "The isomer shift is against CaSnO₃ or SnO₂, from the density at the nucleus by a straight line that is fitted to the measured shifts of 27 sites. How well it ranks similar crystals hasn't been tested.", "Spin–orbit coupling is left out, which can move the gradients at and beside Sn. In our tests it moved some heavy elements' by next to nothing, and Bi's in Bi₂Se₃ by over half.", "Where the asymmetry is near 1, the signs and Vzz's axis say little."], "structure": {"cell": {"a": 8.069, "b": 8.411, "c": 4.336}, "sites": [["Mg", "4e", 0.25, 0.25, 0], ["Mg", "4h", 0.2781, 0, 0.5], ["Rh", "2a", 0, 0, 0], ["Sn", "4j", 0, 0.2184, 0.5]], "relaxed_in": "r²SCAN", "starting_structure": "a calculated one from the Alexandria database"}, "values": {"sites": {"Sn": {"isomer_shift_mm_per_s": 1.83, "quadrupole_splitting_mm_per_s": -0.27, "Vzz_1e21_V_per_m2": 2.88, "asymmetry": 0.94, "Vzz_axis": "along a"}}}, "ground_state": {"method": "r²SCAN", "program": "dft", "energy_above_hull_meV_per_atom": 112, "magnetic_order": "none"}, "notes_on_the_results": {"notes": ["At Sn, a coarser mesh of k-points changes the quadrupole splitting by 0.02 mm/s.", "By Löwdin's projections, Sn's valence shell holds 1.67 s and 3.89 p electrons, of which the p orbital along the axis of Vzz holds 1.34 electrons, and the two across it 1.27 each on average. These counts move charge from anions to cations, so they compare only between sites with like neighbours, and to about 0.03 electron. In our tests an imbalance of under 0.2 electron followed the gradient poorly. In a few test crystals an s electron was worth about +3.6 mm/s of shift, and a p electron −0.4."]}, "run_times": {"this_property": ["r²SCAN single point with electric field gradients, 2 runs (7 atoms): 10 s (1,296 k-points) and 17 s (2,600 k-points) on 16 vCPUs (AMD EPYC).", "r²SCAN single point (7 atoms, 588 k-points): 18 s on 4 vCPUs (AMD EPYC).", "Together these used 8.4 vCPU-minutes."]}}